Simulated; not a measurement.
{"formula": "TiPt2Au", "space_group": "Pmmn", "property": "plasma frequency and Fermi velocity", "method": {"name": "r²SCAN", "program": "The DFT code and BoltzTraP2 26.3.1", "known_error": "In our tests on 28 metals, its plasma frequencies missed the measured ones by 13% in the median and were mostly too high, most of all in the magnets Fe and FeSn, at 1.7 and 2.6 times the measured."}, "notes": ["BoltzTraP2 interpolated the bands from 686 irreducible k-points. The sums over the Fermi surface are at 300 K, without spin–orbit coupling. The plasma frequency is Drude's, unscreened. All electrons are taken to have one mean free path λ, which isn't calculated. Correlations that make electrons heavier are left out."], "structure": {"origin_choice": 2, "cell": {"a": 4.6, "b": 5.594, "c": 4.856}, "sites": [["Ti", "2a", 0.25, 0.25, 0.1722], ["Pt", "4e", 0.25, 0.0008, 0.6727], ["Au", "2b", 0.25, 0.75, 0.1664]], "relaxed_in": "r²SCAN", "starting_structure": "a calculated one from the Alexandria database"}, "values": {"plasma_frequency_eV": 4.4, "rms_fermi_velocity_1e5_m_per_s": 5.5, "resistivity_times_mean_free_path_1e-16_ohm_m2": 14.7, "lowest_plasma_frequency_eV": 3.07, "highest_plasma_frequency_eV": 5.23, "resistivity_times_mean_free_path_along_best_axis_1e-16_ohm_m2": 10.8, "resistivity_times_mean_free_path_along_worst_axis_1e-16_ohm_m2": 29.0}, "ground_state": {"method": "r²SCAN", "program": "dft", "energy_above_hull_meV_per_atom": 34, "magnetic_order": "none"}, "notes_on_the_results": {"notes": ["The plasma frequency is 5.23 eV along a, 4.60 along b and 3.07 along c, with a root mean square of 4.40. On their own k-mesh, these sums have 0.38 states per eV and atom at the Fermi level.", "The resistivity times λ is 10.8 × 10⁻¹⁶ Ω m² along a, 12.9 along b and 29.0 along c, with a harmonic mean of 14.7."]}, "run_times": {"this_property": ["r²SCAN single point with band energies (8 atoms, 360 k-points, bands at 108 k-points): 23 s on 4 vCPUs (AMD EPYC).", "r²SCAN single point with band energies, 4 runs (8 atoms, 360 k-points): from 9 s (bands at 280 k-points) to 15 s (bands at 320 k-points) on 16 vCPUs (AMD EPYC), summing to 50 s.", "BoltzTraP2, band interpolation and Boltzmann transport, 3 runs (8 atoms, 6 bands): from 4 s (108 irreducible k-points) to 5 s (686 irreducible k-points) on 4 vCPUs (AMD EPYC), summing to 13 s.", "Together these used 16 vCPU-minutes."]}}